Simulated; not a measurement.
{"formula": "Ni2FeSnO6", "space_group": "R3", "property": "magnetic moments under pressure", "method": {"name": "r²SCAN+U (U = 2.4 eV on Ni and 2.5 eV on Fe), from cells of slightly less and more volume with the shape and atoms relaxed, at 0 K", "program": "dft", "known_error": "In our tests of r²SCAN on three strongly magnetic metals, the net moment's fall with pressure was within 12% of the measured one in two of them, but three times too small in YFe₂, and in 29 crystals whose d ln m/d ln V was 1 or more, another meta-GGA found no magnetic order in half, and typically differed by a factor of two in the rest."}, "notes": ["The values leave out spin–orbit coupling.", "The remaining notes are on the crystal's structure and ground state.", "r²SCAN+U can choose the wrong magnetic order, or give one to a crystal that really has none."], "caution": "The crystal's structure or ground state is in some doubt; see the notes after the results.", "values": {"log_moment_slope_with_log_volume": 0.37, "hydrostatic_bulk_modulus_GPa": 194}, "structure": {"cell": {"a": 5.102, "c": 13.771}, "sites": [["Ni", "3a", 0, 0, 0], ["Ni", "3a", 0, 0, 0.4993], ["Fe", "3a", 0, 0, 0.2044], ["Sn", "3a", 0, 0, 0.7025], ["O", "9b", 0.0062, 0.6979, 0.5968], ["O", "9b", 0.0112, 0.3042, 0.0975]], "relaxed_in": "r²SCAN+U (U = 2.4 eV on Ni and 2.5 eV on Fe)", "starting_structure": "a calculated one from the Alexandria database"}, "ground_state": {"method": "r²SCAN+U", "program": "dft", "energy_above_hull_meV_per_atom": 70, "magnetic_order": "ferrimagnetic"}, "notes_on_the_results": {"notes": ["With 2% less and more volume (steps of 0.02 in ln V), and the shape and atoms relaxed, in the same magnetic order, the pressure changes by +4.05 and −3.70 GPa, which is a bulk modulus of 194 GPa. Each 1% of volume changes a by 0.29% and c by 0.41%.", "The integral of the spin density's size, which is 0.81 μB per atom, changes by −0.73% when squeezed and by +0.74% when stretched, so d ln m/d ln V is 0.37. The net moment doesn't change.", "The remaining notes are on the crystal's structure and ground state.", "The crystal comes out as a metal with its U, which suits insulators: a U favours moments, and an order of charges or orbitals that would open a gap can be missed."]}, "run_times": {"this_property": ["r²SCAN+U relaxation in a fixed cell, 5 runs (10 atoms, 10×10×10 k-mesh, spin-polarised): from 27 s (3 steps) to 81 s (4 steps) on 16 vCPUs, summing to 3.9 min."]}}